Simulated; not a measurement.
{"formula": "As2Te3", "space_group": "C2/m", "property": "a dopant's or impurity's charge states, levels and formation energy", "of": {"defect": "Sr on As's site", "site": ["As", "4i", 0.2951, 0, 0.8586]}, "series": ["Guests on As's site in As2Te3 (C2/m)", "Sr on As's site in different crystals"], "results": {"r²SCAN+rVV10": {"method": {"name": "r²SCAN+rVV10 supercell at one k-point, searched from several starting structures in PBEsol, corrected for its size, and set against HSE06's band edges", "program": "VASP 6.6.1 for the supercells and the alignment of the band edges, and our DFT code for the host's permittivities, gap in HSE06 and competing phases, with our own scripts for the search, the relaxations and the size correction", "known_error": "As it's run here, 23 levels of single acceptors were 0.20 eV from measured ones on average, or 48% of their mean depth, and mostly too deep. It gave no value for 1 more, which may be the harder ones. For impurities of all sorts it missed our pass mark in Ge, since it lacked over a fifth of the levels and it often mistook the change from one guest to another: 29 levels were 24% of the gap off on average, and mostly too high. The tests of the method as it's run here weren't blind: the calculation, and our rules for which values count, were refined after results on those cases had been seen, though nothing was fitted to them. With earlier builds and no larger supercell, a blind test missed our pass mark on 15 acceptors, whose depths were 0.20 eV from measured ones on average (75% of the mean depth), and mostly too large. Formation energies were checked only for 8 interstitial 3d metals in Si, and were 0.43 eV (16%) from measured ones on average, and mostly too low.", "formation_energies": "They are VASP's, and aren't shifted to our DFT code's, since no repeat in that code gave one. Only one of the host's elements is set by our DFT code's formation energy of the host. VASP's PAW files here are lighter, and on 247 binary compounds such files' formation energies differed from our DFT code's by 2% on average, but by up to 0.6 eV an ion in oxides."}, "values": {"stable_charges": null, "transition_levels": null, "formation_energy_with_fermi_level_at_valence_band_top_eV": null, "formation_energy_with_fermi_level_in_mid_gap_eV": null}}, "HSE06": {"method": {"name": "HSE06 supercell at one k-point, with the atoms relaxed from where r²SCAN+rVV10 left them after a search in PBEsol, and corrected for its size", "program": "Our DFT code, after the semilocal runs in VASP 6.6.1, with our own scripts for the search, the relaxations and the size correction", "known_error": "As it's run here, 22 levels of single acceptors were 0.12 eV from measured ones on average, or 29% of their mean depth. It gave no value for 2 more, which may be the harder ones. For impurities of all sorts it missed our pass mark in Ge, since it lacked over a fifth of the levels and it often mistook the change from one guest to another: 30 levels were 24% of the gap off on average, and mostly too high. The tests of the method as it's run here weren't blind: the calculation, and our rules for which values count, were refined after results on those cases had been seen, though nothing was fitted to them."}, "values": {"stable_charges": null, "transition_levels": null}}, "DD-RSH-CAM": {"method": {"name": "DD-RSH-CAM supercell at one k-point, with the atoms relaxed from where r²SCAN+rVV10 left them after a search in PBEsol, and corrected for its size", "program": "Our DFT code, after the semilocal runs in VASP 6.6.1, with our own scripts for the search, the relaxations and the size correction", "known_error": "As it's run here, 20 levels of single acceptors were 0.53 eV from measured ones on average, or 122% of their mean depth, and mostly too deep. We count that as a miss. It gave no value for 4 more, which may be the harder ones. For impurities of all sorts it missed our pass mark in Ge, since it lacked over a fifth of the levels and it often mistook the change from one guest to another: 30 levels were 23% of the gap off on average, and mostly too high. The tests of the method as it's run here weren't blind: the calculation, and our rules for which values count, were refined after results on those cases had been seen, though nothing was fitted to them."}, "values": {"stable_charges": null, "transition_levels": null}}}, "explaining_quantities": {"about": "These are for the first supercell, and the charges that came out stable, except those whose energy is only an estimate. Each functional relaxes from the last one's structure, and stops once it's predicted to gain under 8 meV more (16 in r²SCAN, after its first step), so distances may be a few hundredths of an Å off its own minimum, or still the last one's. One k-point can split bonds that should be equal, by as much as 6% for a soft centre in a narrow gap, and so a splitting of that size doesn't show a real distortion. A guest's move off its site may be false too. Orbitals are Kohn–Sham ones at the supercell's one k-point, which misses the band edges, and count from that functional's own valence-band top with no correction for the cell's charge, so they aren't transition levels. The nearest atoms needn't all be bonded.", "host_band_edges_on_r²SCAN+rVV10's_structure_with_the_mean_potentials_aligned": {"r²SCAN+rVV10": {"valence_band_top_eV": 0.0, "conduction_band_bottom_eV": 0.52}, "HSE06": {"valence_band_top_eV": -0.15, "conduction_band_bottom_eV": 0.61}}, "r²SCAN+rVV10": {"moments_and_shares": "within VASP's atomic spheres", "nearest_atoms_of_the_replaced_atom_Å": {"Te": [2.73, 2.83, 2.83, 2.92, 2.92, 3.0]}, "by_charge": {"+1": {"is_settled": false, "nearest_atoms_Å": {"Te": [3.38, 3.45], "As": [3.58, 3.58]}, "guest_off_its_site_Å": 0.79, "largest_move_of_a_host_atom_Å": 1.45, "the_cell's_moment_μB": 0, "highest_filled_orbital": {"eV": -0.05, "percent_on_the_guest": 0}, "lowest_empty_orbital": {"eV": 0.55, "percent_on_the_guest": 3}}, "-1": {"is_settled": false, "nearest_atoms_Å": {"Te": [3.17, 3.17, 3.18, 3.21], "As": [3.82, 3.83]}, "guest_off_its_site_Å": 0.2, "largest_move_of_a_host_atom_Å": 0.57, "the_cell's_moment_μB": 0, "highest_filled_orbital": {"eV": -0.15, "percent_on_the_guest": 1}, "lowest_empty_orbital": {"eV": 0.66, "percent_on_the_guest": 1}}}}, "HSE06": {"moments_and_shares": "Hirshfeld's and Voronoi's, in our DFT code", "nearest_atoms_of_the_replaced_atom_Å": {"Te": [2.7, 2.82, 2.82, 2.91, 2.92, 2.99]}, "by_charge": {"+1": {"is_settled": false, "nearest_atoms_Å": {"Te": [3.39, 3.42], "As": [3.62, 3.62]}, "guest_off_its_site_Å": 0.76, "largest_move_of_a_host_atom_Å": 1.5, "the_cell's_moment_μB": 0, "highest_filled_orbital": {"eV": -0.07, "percent_on_the_guest": 0}, "lowest_empty_orbital": {"eV": 0.92, "percent_on_the_guest": 3}}, "-1": {"is_settled": false, "nearest_atoms_Å": {"Te": [3.18, 3.19], "As": [3.85, 3.86]}, "guest_off_its_site_Å": 0.19, "largest_move_of_a_host_atom_Å": 0.62, "the_cell's_moment_μB": 0, "highest_filled_orbital": {"eV": -0.18, "percent_on_the_guest": 1}, "lowest_empty_orbital": {"percent_on_the_guest": 1}}}}, "DD-RSH-CAM": {"moments_and_shares": "Hirshfeld's and Voronoi's, in our DFT code", "nearest_atoms_of_the_replaced_atom_Å": {"Te": [2.72, 2.82, 2.82, 2.93, 2.93, 2.99]}, "by_charge": {"+1": {"is_settled": false, "nearest_atoms_Å": {"Te": [3.25, 3.25, 3.38, 3.41], "As": [3.61, 3.61]}, "guest_off_its_site_Å": 0.77, "largest_move_of_a_host_atom_Å": 1.48, "the_cell's_moment_μB": 0, "highest_filled_orbital": {"eV": -0.07, "percent_on_the_guest": 0}, "lowest_empty_orbital": {"eV": 0.7, "percent_on_the_guest": 3}}, "-1": {"is_settled": false, "nearest_atoms_Å": {"Te": [3.18, 3.18, 3.19, 3.22], "As": [3.85, 3.87]}, "guest_off_its_site_Å": 0.18, "largest_move_of_a_host_atom_Å": 0.62, "the_cell's_moment_μB": 0, "highest_filled_orbital": {"eV": -0.17, "percent_on_the_guest": 1}, "lowest_empty_orbital": {"eV": 0.82, "percent_on_the_guest": 1}}}}}, "structure": {"host": {"relaxed_in": "r²SCAN+rVV10", "relaxed_by": "our DFT code", "cell": {"a": 14.613, "b": 4.022, "c": 9.989, "beta": 94.73}, "sites": [["As", "4i", 0.1175, 0, 0.4386], ["As", "4i", 0.2951, 0, 0.8586], ["Te", "4i", 0.1283, 0, 0.9679], ["Te", "4i", 0.2785, 0, 0.3361], ["Te", "4i", 0.4653, 0, 0.7121]], "starting_structure": "a measured one from the Crystallography Open Database"}, "defect_in_r²SCAN+rVV10": {"supercell_vectors_Å": [[-0.856, 0.0, 9.952], [7.307, -10.054, 0.024], [7.307, 10.054, 0.024]], "the_16_nearest_atoms_from_the_guest_by_charge_Å": {"+1, not settled": [["Te", 1.78, -2.22, 1.52], ["Te", 1.78, 2.22, 1.52], ["Te", -0.31, 2.14, -2.42], ["Te", -0.31, -2.14, -2.42], ["Te", -3.07, -0.01, 1.41], ["Te", 3.03, 0.0, -1.66], ["As", -0.86, 2.25, 2.64], ["As", -0.87, -2.26, 2.64], ["As", 0.79, 4.07, -0.23], ["As", 0.79, -4.07, -0.23], ["As", 2.2, 1.97, -3.24], ["As", 2.2, -1.98, -3.24], ["Te", -1.82, 3.97, 0.69], ["Te", -1.82, -3.98, 0.7], ["Te", 0.12, 0.0, 4.47], ["Te", -3.92, -2.0, -1.65]], "-1, not settled": [["Te", 0.89, -2.23, 2.05], ["Te", 0.89, 2.22, 2.05], ["Te", -1.16, 2.16, -2.01], ["Te", -1.17, -2.16, -2.0], ["Te", 2.64, -0.01, -1.77], ["Te", -2.88, 0.0, 1.41], ["As", 1.34, 2.11, -2.89], ["As", 1.32, -2.11, -2.91], ["As", -1.74, 1.99, 2.96], ["As", -1.73, -1.99, 2.96], ["As", -0.14, 4.12, 0.2], ["As", -0.15, -4.12, 0.2], ["As", -2.46, 0.0, -4.09], ["Te", 2.69, 0.0, 4.03], ["Te", 2.49, 3.99, -1.28], ["Te", 2.49, -3.99, -1.3]]}}}, "notes": {"on all the methods": ["Charges from +1 to −1 were calculated, in a supercell of 50 atoms whose images lie 10.0 Å apart. There, at one mean-value k-point, away from Γ, VASP relaxed 35 defect structures with PBEsol, and then, with r²SCAN+rVV10, the best at each charge that the defect held. A relaxation stops, often at its first step in the second functional, once it is predicted to gain under 4 meV more in the first or 8 meV in the second (16 after its first step), and that gain is counted. One that runs out of steps may have up to 50 meV left. The size correction (after Kumagai and Oba) uses a static permittivity of 21 to 140 by axis. Each of two sites of As had its own search through the charges. The numbers here are for the site As2, on which the defect costs least in r²SCAN+rVV10, to within 0.05 eV, at a charge of +1.", "At a charge of 0 and −1 at least one starting structure didn't settle, or moved atoms too far out for this cell, and is left out.", "The levels on the other site are only for information, and are from r²SCAN+rVV10's energies, counted from HSE06's valence-band top. On As1 it costs 0.37 eV less in mid-gap, and has (0/−1) shallow, under 0.01 eV from the valence-band top by a hydrogen-like model.", "This Sr has no valence electron left to give once the defect's charge is −1, so at +1 the further holes are on the host's atoms.", "Only the nearest neighbours are listed, so longer bonds may be left out.", "An element's sites are numbered in the order in which the structure lists them.", "Every value leaves out spin–orbit coupling, which in r²SCAN+rVV10 narrows the host's gap by 0.14 eV (26%).", "The host was relaxed with its symmetry kept. On a coarser k-mesh that both codes took, VASP's gap with the supercell's PAW files differs from our DFT code's in HSE06 by −0.042 eV (−5.5%), and in DD-RSH-CAM by −0.019 eV (−3.1%). The conduction-band bottom is set by our DFT code's gap, so depths below it from VASP's cells would change by as much against VASP's own.", "DD-RSH-CAM's share of exact exchange comes from the electronic permittivity in r²SCAN, and wasn't made self-consistent. Fitted to the screening in the random-phase approximation on r²SCAN's bands, its inverse range is 1.20 Å⁻¹.", "The search can miss a lower structure. In the quickest 59 settled defects of a random sample, twelve further random starting structures at each charge that they held lowered the least energy at some Fermi level by over 0.1 eV in 8, in r²SCAN's first supercell, and by up to 1.3 eV (26% of that gap). This record's search had no such random structures.", "These energies are the first supercell's alone, at one k-point. ", "To scale any error here, 0.1 eV is 13% of this crystal's gap in HSE06. The tests and other runs of ours that the methods' notes cite mostly used earlier builds of the programs."], "on r²SCAN+rVV10": ["The band edges are HSE06's, by our DFT code, 0.8 eV apart, with the top placed by VASP. Aligned by the mean electrostatic potential, HSE06's valence-band top lies 0.15 eV below r²SCAN+rVV10's, and its conduction-band bottom 0.09 eV above r²SCAN+rVV10's, whose gap is 0.52 eV with the supercell's settings. Unless it is said below, a deep level stays put while those edges move, so its depth changes by that edge's shift.", "The defect's levels aren't settled, since at a charge of 0 a rearrangement reached the far half of the cell. Started from the same rearrangement, the perfect supercell gains nothing that matters in PBEsol, so the rearrangement is the defect's own, and reaches too far for this cell.", "The study goes on without counting those runs of the defect, so none of the numbers below is settled. That leaves no calculated state at a charge of 0, though one there may be stable. It may lie far lower, so any formation energy below may be far too high, and any charge beyond those that were calculated is a guess. As the Fermi level rises through the gap, the defect's charge goes from +1 to −1. (+1/−1) isn't settled: at a charge of 0, a state that holds its hole may be missing. Whatever that state's energy, the charges +1 and −1 cross 0.23 eV above the valence-band top and 0.53 eV below the conduction-band bottom, so the acceptor level is at least that deep. The charge of +1 may not be stable at all, since the state at a charge of 0 may lie lower.", "Formation energy, not settled: 1.02 eV with the Fermi level in mid-gap (0.93 eV at the valence-band top and 0.64 eV at the conduction-band bottom), under the conditions of growth that favour the defect most, with chemical potentials, counted from the elements at 0 K, of −4.04 eV for Sr and −0.02 eV for As, in equilibrium with elemental Te and solid SrTe from the Materials Project.", "These further numbers aren't settled. With a calculated band mass of 0.2 free-electron masses, a hydrogen-like model would bind the hole at a charge of 0 by under 0.01 eV.", "The chemical potentials rest on energies at 0 K in r²SCAN+rVV10, by our DFT code, of the elements, the host and any competing phases, each relaxed within its symmetry and searched for lower magnetic states in small cells. Those phases were picked from lists of known and predicted crystals by earlier calculations and learned potentials' estimates, so one may have been missed. Unmeasured cells that seem to be only the host with a little of the guest weren't counted."], "on HSE06": ["The defect's levels aren't settled, since at a charge of 0 a rearrangement reached the far half of the cell. Started from the same rearrangement, the perfect supercell gains nothing that matters in PBEsol, so the rearrangement is the defect's own, and reaches too far for this cell. The study goes on without counting those runs of the defect, so none of the numbers below is settled. That leaves no calculated state at a charge of 0, though one there may be stable. It may lie far lower, so any formation energy below may be far too high, and any charge beyond those that were calculated is a guess.", "Our DFT code then relaxed the perfect cell and two of the defect's structures in HSE06, on the same lattice but without dispersion forces. The perfect cell's atoms moved by up to 0.03 Å, which gained 0.08 eV, and the defect's structures were given the same moves beforehand. The valence-band top and the gap of 0.73 eV are HSE06's by our DFT code for the crystal's own cell, whose atoms were relaxed likewise, but on a k-mesh and with its symmetry kept. That narrowed the gap by 0.03 eV.", "At each structure's end our DFT code searched for a lower electronic state, with the net spin free. The atoms were held in that search, so it can miss a state that is lower only once they have moved. For the states that count it found none more than 0.03 eV lower.", "As the Fermi level rises through the gap, the defect's charge goes from +1 to −1. (+1/−1) isn't settled: at a charge of 0, a state that holds its hole may be missing. Whatever that state's energy, the charges +1 and −1 cross 0.25 eV above the valence-band top and 0.48 eV below the conduction-band bottom, so the acceptor level is at least that deep. The charge of +1 may not be stable at all, since the state at a charge of 0 may lie lower.", "Counting from the valence-band top, the study from r²SCAN+rVV10's energies, in HSE06's gap of 0.76 eV on r²SCAN's structure, has (+1/−1) unsettled at 0.23 eV.", "The defect's own relaxation in HSE06 gained 0.06 eV at +1 and 0.03 eV at −1."], "on DD-RSH-CAM": ["The defect's levels aren't settled, since at a charge of 0 a rearrangement reached the far half of the cell. Started from the same rearrangement, the perfect supercell gains nothing that matters in PBEsol, so the rearrangement is the defect's own, and reaches too far for this cell. The study goes on without counting those runs of the defect, so none of the numbers below is settled. That leaves no calculated state at a charge of 0, though one there may be stable. It may lie far lower, so any formation energy below may be far too high, and any charge beyond those that were calculated is a guess.", "Our DFT code then relaxed the perfect cell and two of the defect's structures in DD-RSH-CAM, on the same lattice but without dispersion forces. The perfect cell's atoms moved by up to 0.02 Å, which gained 0.01 eV, and the defect's structures were given the same moves beforehand. The valence-band top and the gap of 0.60 eV are DD-RSH-CAM's by our DFT code for the crystal's own cell, whose atoms were relaxed likewise, but on a k-mesh and with its symmetry kept. That hardly changed the gap. DD-RSH-CAM's share of exact exchange falls from 100% at short range to 3% at long range, which is the inverse of the crystal's electronic permittivity, and is half way between at 0.4 Å.", "At each structure's end our DFT code searched for a lower electronic state, with the net spin free. The atoms were held in that search, so it can miss a state that is lower only once they have moved. For the states that count it found none more than 0.03 eV lower.", "As the Fermi level rises through the gap, the defect's charge goes from +1 to −1. (+1/−1) isn't settled: at a charge of 0, a state that holds its hole may be missing. Whatever that state's energy, the charges +1 and −1 cross 0.17 eV above the valence-band top and 0.43 eV below the conduction-band bottom, so the acceptor level is at least that deep. The charge of +1 may not be stable at all, since the state at a charge of 0 may lie lower.", "Counting from the valence-band top, the study from r²SCAN+rVV10's energies, in HSE06's gap of 0.8 eV, has (+1/−1) unsettled at 0.23 eV.", "The defect's own relaxation in DD-RSH-CAM gained 0.03 eV at +1 and 0.04 eV at −1."]}, "run_times": ["HSE06 single point, with a search for lower states, in our DFT code (50 atoms): 183 s on 8 vCPUs (AMD EPYC).", "HSE06 relaxation, with a search for lower states, in our DFT code, 3 runs (50 atoms): 180 to 304 s each on 8 vCPUs (AMD EPYC).", "HSE06 band edges of the host in our DFT code (10 atoms): 23 s on 16 vCPUs (AMD EPYC).", "HSE06 relaxation of the host's own cell in our DFT code (10 atoms): 131 s on 8 vCPUs (Intel Xeon).", "HSE06 band edges of the host in our DFT code (10 atoms): 117 s on 8 vCPUs (Intel Xeon).", "DD-RSH-CAM single point, with a search for lower states, in our DFT code (50 atoms): 211 s on 8 vCPUs (AMD EPYC).", "DD-RSH-CAM relaxation, with a search for lower states, in our DFT code, 3 runs (50 atoms): 169 to 618 s each on 8 vCPUs (AMD EPYC, Intel Xeon).", "DD-RSH-CAM band edges of the host in our DFT code (10 atoms): 25 s on 16 vCPUs (AMD EPYC).", "DD-RSH-CAM relaxation of the host's own cell in our DFT code (10 atoms): 118 s on 8 vCPUs (Intel Xeon).", "DD-RSH-CAM band edges of the host in our DFT code (10 atoms): 53 s on 8 vCPUs (AMD EPYC)."]}